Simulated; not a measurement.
{"title": "On bare bixbyite Sc₂O₃(111), WCl₆ converts the oxide: one Sc atom leaves with Cl ligands, and the rest of the reagent stays", "sort": "conversion", "process": "A model of a step in thermal atomic layer etching. Materials and reagents are varied systematically, so this pair needn't be a known or workable etch.", "surface": "bare bixbyite Sc₂O₃(111). The reacting atom is one of the top Sc atoms, chosen for its low coordination. It starts with 5 O as neighbours.", "notation": "Each energy is that of its equation's right side less the left, so it's negative where energy is released. What isn't in square brackets is a gas.", "series": [{"series": "On oxides, WCl₆ converts the oxide: a metal atom leaves with Cl ligands, and the rest of the reagent stays", "what_changes": "the surface", "here": "bare bixbyite Sc₂O₃(111)"}, {"series": "On the (111) face of a bixbyite oxide, WCl₆ converts the oxide: a metal atom leaves with Cl ligands, and the rest of the reagent stays", "what_changes": "the compound", "here": "Sc₂O₃"}, {"series": "On bare bixbyite Sc₂O₃(111), a reagent converts the oxide: one Sc atom leaves with Cl ligands, and the rest of the reagent stays", "what_changes": "the reagent", "here": "WCl₆"}], "method": {"slab": "The slab was cut from the crystal, at r²SCAN+rVV10's lattice, as a stoichiometric and nonpolar one whose ending the learned potential PET-MAD chose. Both its sides were relaxed in r²SCAN+rVV10 before its lowest atoms were held. For this record DFT relaxed all but the 34 held atoms of the slab's 120 (Sc₄₈O₇₂), in a periodic cell of 13.88 by 13.88 Å at 60° (1.67 nm²) that is 27.5 Å high.", "dft": "Plane-wave PAW DFT in our DFT code, with a cutoff of 570 eV (around which the plane waves fade out), the Γ point alone, Gaussian smearing of 0.02 eV and a dipole correction. Each gas is one molecule in a box, at the same cutoff. Structures were converged on r²SCAN+rVV10's own forces, to 0.03 eV/Å unless a doubt says otherwise, by our optimiser, in which a learned potential only chooses the next point. Each energy is then a single point with a search for lower electronic states, magnetic ones included. The values in HSE06-D3(BJ), rev-vdW-DF2, RPBE and ωB97M-V are such single points on r²SCAN+rVV10's structures, and not those methods' own minima or saddles. RPBE has no dispersion term, so can put a state that dispersion binds, as it does a large adsorbed molecule, far too high.", "search": "Each changed surface was searched with the potential PET-MAD-S 1.6, learned from r²SCAN without spin, with D3(BJ) added, in 432 relaxations from random starts, short hot dynamics, ligands placed anew and hops of anions. Only forms in which every ligand is whole and bonded to some metal atom or the new centre, and no other metal atom has moved by over 1.6 Å, were counted. Those counts include a deeper search, from new starts and with more moves of anions, for the surface with 1 W in place of its Sc atom, and 3 Cl adsorbed. Molecules' shapes and spins were searched with the learned potential OrbMol-v2. DFT relaxed the lowest one or few of each, and its own lowest is given. A lower form may exist."}, "known_errors": ["This sort of step hasn't been checked against measurements on surfaces.", "A search with twice the effort and another seed led DFT to a form of one of the changed surfaces over 0.1 eV lower in 11 of 46 repeated cases (by up to 1.33 eV). Those repeats were made without any deeper search. On halides, slabs with 1.5 to 2.1 times the atoms changed 12 cases' energies by 0.076 eV on average (2.1% of their mean size), and by at most 0.22. VASP, on the same structures and where it found the same total moments, changed 26 cases' energies by 0.035 eV on average (1.3% of their mean size), and by at most 0.18. A finer k-mesh changed 24 cases' energies by 0.007 eV on average (0.2% of their mean size), and by at most 0.08.", "With two or more ligands on the atom, one search alone can miss a far lower form. ", "Molecules and crystals passed our check of the changes between like cases, against measured or tabulated enthalpies, which include the vibrations that these energies lack. r²SCAN+rVV10's mean errors, with their shares of the enthalpies' mean size, were 0.17 eV (5%) for 19 sublimations of halides, 0.10 eV (9%) for 13 gaseous dimers and adducts, 0.31 eV (33%) for 9 gas reactions that each exchange two to four F for Cl (half of it from InF₃ alone) and 0.33 eV (35%) for 4 reactions that form gaseous acetylacetonates. In the first two groups its values mostly lie above the enthalpies. On r²SCAN+rVV10's structures the four shares were 4, 8, 50 and 52% in HSE06-D3(BJ); 11, 10, 39 and 46% in rev-vdW-DF2; 43, 42, 41 and 53% in RPBE; 4, 5, 35 and 24% in ωB97M-V.", "Energies are electronic ones, extrapolated to no smearing, with no zero-point, thermal or entropy terms and no spin–orbit coupling. They hold for this slab and coverage, and the slab's size wasn't varied for this case.", "These are differences between minima. No barrier was calculated, nor any decomposition of the ligands, and each gas is the one written molecule, though some would condense or form larger ones.", "A conversion counts from the free reagent and the bare surface, so it includes the binding of all that stays. The merely adsorbed reagent may lie far lower, so a negative value doesn't show that the oxide is etched."], "values": [{"quantity": "energy of the conversion", "definition": "[the starting surface] + WCl₆ → [the surface with 1 W in place of its Sc atom, and 3 Cl adsorbed] + ScCl₃", "eV": {"r²SCAN+rVV10": -5.36, "HSE06-D3(BJ)": -5.57, "rev-vdW-DF2": -4.69, "RPBE": -4.4, "ωB97M-V": -5.98}, "agreement": "The 4 methods with dispersion agree on the sign, and span 1.29 eV, or 24% of r²SCAN+rVV10's value. RPBE, without dispersion, has the same sign as r²SCAN+rVV10."}], "states": {"about": "All of these are r²SCAN+rVV10's, unless a key names another method. An atom's number is its place in the cell, and a bonded neighbour is any atom within about 1.3 times the sum of the covalent radii. A slab's gap and edges are those of the whole thin slab at its k-points, surface states and underside included, so they aren't the material's own. Where a molecule has no bound empty level, its LUMO is a state of its box. The dipole is the whole cell's, and is positive where its positive end is on top. Numbers differ from state to state. Positions are those of the reacting atom, its ligands and their bonded neighbours, or of the atoms around a vacancy, with the vacuum along +z.", "each": [{"state": "the starting surface", "formula": "Sc₄₈O₇₂", "bonded_neighbours_Å": {"Sc23": "O100 2.03, O74 2.04, O104 2.08, O101 2.09, O83 2.23"}, "bonds_that_tie_it_to_the_surface_Å": {"Sc23": [2.03, 2.04, 2.08, 2.09, 2.23]}, "bader_charges_e": {"Sc23": 2.08}, "gap_eV": {"r²SCAN+rVV10": 4.13, "HSE06-D3(BJ)": 5.11}, "band_edges_from_the_vacuum_eV": {"r²SCAN+rVV10": {"highest_filled": -6.4, "lowest_empty": -2.27}, "HSE06-D3(BJ)": {"highest_filled": -7.08, "lowest_empty": -1.97}}, "dipole_e_Å": 0.0}, {"state": "WCl₆", "formula": "WCl₆", "bonded_neighbours_Å": {"W1": "Cl2 2.29, Cl6 2.29, Cl4 2.29, Cl7 2.29, Cl5 2.29, Cl3 2.29"}, "bader_charges_e": {"W1": 2.55, "Cl7": -0.42}}, {"state": "the surface with 1 W in place of its Sc atom, and 3 Cl adsorbed", "formula": "Sc₄₇WO₇₂Cl₃", "other_starts_relaxed_by_dft_lie_higher_by_eV": [0.43], "bonded_neighbours_Å": {"W120": "O99 1.81, O100 1.82, O103 1.83, O73 1.86, O82 2.08"}, "bonds_that_tie_it_to_the_surface_Å": {"W120": [1.81, 1.82, 1.83, 1.86, 2.08]}, "ligands'_bonds_to_metal_atoms_Å": ["Cl: Cl121–Sc22 2.66, Cl121–Sc26 2.63, Cl121–Sc47 3.11", "Cl: Cl122–Sc31 2.72, Cl122–Sc40 2.91, Cl122–Sc44 2.71", "Cl: Cl123–Sc30 2.89, Cl123–Sc36 2.67, Cl123–Sc41 2.76"], "bader_charges_e": {"W120": 3.02, "Cl121": -0.77, "Cl122": -0.78, "Cl123": -0.78, "sum over the ligands": -2.33}, "gap_eV": {"r²SCAN+rVV10": 3.1, "HSE06-D3(BJ)": 4.14}, "band_edges_from_the_vacuum_eV": {"r²SCAN+rVV10": {"highest_filled": -7.35, "lowest_empty": -4.24}, "HSE06-D3(BJ)": {"highest_filled": -8.05, "lowest_empty": -3.91}}, "dipole_e_Å": -0.86}, {"state": "ScCl₃", "formula": "ScCl₃", "bonded_neighbours_Å": {"Sc1": "Cl3 2.27, Cl4 2.28, Cl2 2.28"}, "bader_charges_e": {"Sc1": 1.98, "Cl2": -0.66, "Cl3": -0.66, "Cl4": -0.66}, "homo_lumo_gap_eV": {"r²SCAN+rVV10": 4.29, "HSE06-D3(BJ)": 5.26}}]}, "run_times": ["r²SCAN+rVV10 relaxation in our DFT code, with the learned potential PET-MAD choosing the steps, 3 runs (120 to 123 atoms): 40 to 124 s each on 16 vCPUs (AMD EPYC, Intel Xeon).", "r²SCAN+rVV10 single point in our DFT code, with a search for lower electronic states, 3 runs (120 to 123 atoms): 96 to 279 s each on 16 vCPUs (AMD EPYC, Intel Xeon).", "search for low forms with the learned potential PET-MAD and D3(BJ), 4 runs (122 to 123 atoms): 1,973 to 4,020 s each on 16 vCPUs (AMD EPYC).", "search for low forms with the learned potential PET-MAD and D3(BJ) (120 atoms): 2,030 s on 32 vCPUs (Intel Xeon).", "rev-vdW-DF2 single point in our DFT code, with a search for lower electronic states, 2 runs (120 to 123 atoms): 44 to 98 s each on 16 vCPUs (AMD EPYC, Intel Xeon).", "RPBE single point in our DFT code, with a search for lower electronic states, 2 runs (120 to 123 atoms): 34 to 71 s each on 16 vCPUs (AMD EPYC, Intel Xeon).", "HSE06-D3(BJ) single point in our DFT code, with a search for lower electronic states (120 atoms): 22 s on one H200.", "ωB97M-V single point in our DFT code, with a search for lower electronic states (120 atoms): 44 s on one H200.", "search for a molecule's low forms with the learned potential OrbMol-v2, 2 runs (4 to 7 atoms): 16 to 17 s each on 8 vCPUs (AMD EPYC, Intel Xeon).", "r²SCAN+rVV10 relaxation of a molecule in our DFT code, with the learned potential OrbMol-v2 choosing the steps, 2 runs (4 to 7 atoms): 13 to 18 s each on 16 vCPUs (AMD EPYC).", "r²SCAN+rVV10 single point of a molecule in our DFT code, with a search for lower electronic states, 2 runs (4 to 7 atoms): 41 to 52 s each on 8 vCPUs (AMD EPYC).", "rev-vdW-DF2 single point of a molecule in our DFT code, with a search for lower electronic states, 2 runs (4 to 7 atoms): 23 to 26 s each on 8 vCPUs (AMD EPYC).", "RPBE single point of a molecule in our DFT code, with a search for lower electronic states, 2 runs (4 to 7 atoms): 10 to 12 s each on 8 vCPUs (AMD EPYC).", "HSE06-D3(BJ) single point of a molecule in our DFT code, with a search for lower electronic states (7 atoms): 8 s on one H200.", "ωB97M-V single point of a molecule in our DFT code, with a search for lower electronic states (7 atoms): 18 s on one H200.", "HSE06-D3(BJ) single point in our DFT code, with a search for lower electronic states (123 atoms): 30 s on one H100.", "ωB97M-V single point in our DFT code, with a search for lower electronic states (123 atoms): 62 s on one H100.", "HSE06-D3(BJ) single point of a molecule in our DFT code, with a search for lower electronic states (4 atoms): 28 s on 8 vCPUs (AMD EPYC).", "ωB97M-V single point of a molecule in our DFT code, with a search for lower electronic states (4 atoms): 59 s on 8 vCPUs (AMD EPYC)."]}